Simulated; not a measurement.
{"formula": "C22H44N2O4", "space_group": "P-1", "property": "Bader charges", "method": {"name": "r²SCAN+rVV10, with Bader's analysis of the density", "program": "our DFT code", "known_error": "In our tests on over 100 crystals, our DFT code's and VASP's mean charges of an element differed by 0.01 e in the median, and by about 0.3 e at most, in perchlorates, where our DFT code's match a calculation with all the electrons."}, "notes": ["Sites are numbered by element in the order of the structure's list, and are given only where an element's atoms differ by 0.05 e or more.", "A Bader charge is not an oxidation state: in a salt it's usually smaller, and in an alloy it also counts how the atoms share the space.", "Our own script averages the atoms' charges, and gives any maximum of the density on a bond between two like atoms of a non-metal or metalloid to those atoms.", "The remaining notes are on the crystal's structure and ground state.", "In a crystal of molecules, the gap in r²SCAN+rVV10 was typically 35 to 45% narrower than by G₀W₀ in our tests."], "structure": {"cell": {"a": 4.934, "b": 5.322, "c": 22.726, "alpha": 96.26, "beta": 90.13, "gamma": 112.98}, "sites": [["C", "2i", -0.017, 0.3955, 0.3059], ["C", "2i", 0.0798, 0.7414, 0.922], ["C", "2i", 0.1099, 0.9485, 0.8786], ["C", "2i", 0.2092, 0.3429, 0.0468], ["C", "2i", 0.2769, 0.9391, 0.6271], ["C", "2i", 0.2669, 0.477, 0.2733], ["C", "2i", 0.2935, 0.6878, 0.2312], ["C", "2i", 0.3722, 0.3995, 0.5151], ["C", "2i", 0.3948, 0.0285, 0.8459], ["C", "2i", 0.4207, 0.2293, 0.8013], ["C", "2i", 0.4835, 0.2714, 0.5606], ["H", "2i", -0.0265, 0.5759, 0.3328], ["H", "2i", 0.0788, 0.136, 0.1536], ["H", "2i", 0.0989, 0.5589, 0.8981], ["H", "2i", 0.0966, 0.1334, 0.9028], ["H", "2i", 0.147, 0.1473, 0.3516], ["H", "2i", 0.2078, 0.6847, 0.7256], ["H", "2i", 0.1055, 0.6045, 0.1988], ["H", "2i", 0.2287, 0.4934, 0.0163], ["H", "2i", 0.2297, 0.1653, 0.0213], ["H", "2i", 0.2665, 0.8284, 0.9546], ["H", "2i", 0.2237, 0.238, 0.4822], ["H", "2i", 0.2332, 0.1397, 0.7688], ["H", "2i", 0.2443, 0.5067, 0.5374], ["H", "2i", 0.2774, 0.2925, 0.2485], ["H", "2i", 0.2802, 0.8702, 0.2562], ["H", "2i", 0.3973, 0.4336, 0.0788], ["H", "2i", 0.4101, 0.8423, 0.823], ["H", "2i", 0.3604, 0.5708, 0.4072], ["H", "2i", 0.4033, 0.4145, 0.8243], ["H", "2i", 0.4065, 0.8573, 0.4595], ["H", "2i", 0.4555, 0.5582, 0.3054], ["H", "2i", 0.4166, 0.8825, 0.1218], ["O", "2i", 0.2319, 0.1063, 0.591], ["O", "2i", 0.5092, 0.9075, 0.6315], ["N", "2i", 0.0354, 0.815, 0.6567]], "relaxed_in": "r²SCAN+rVV10", "starting_structure": "a measured one from the Crystallography Open Database"}, "values": {"mean_charges_e": {"C": 0.29, "H": 0.03, "O": -1.22, "N": -1.32}, "charges_of_unlike_sites_e": {"C1": 0.38, "C2": 0.04, "C3": 0.03, "C4": -0.01, "C5": 2.15, "C6": 0.03, "C7": 0.03, "C8": 0.03, "C9": 0.03, "C10": 0.03, "C11": 0.46, "H1": 0.04, "H2": -0.01, "H3": -0.02, "H4": -0.02, "H5": 0.5, "H6": 0.02, "H7": -0.01, "H8": 0.01, "H9": 0.0, "H10": -0.02, "H11": 0.03, "H12": 0.0, "H13": 0.01, "H14": -0.01, "H15": 0.0, "H16": 0.0, "H17": -0.02, "H18": 0.04, "H19": -0.02, "H20": 0.04, "H21": 0.01, "H22": -0.01, "O1": -1.16, "O2": -1.28}, "mean_basin_volumes_Å3": {"C": 7.8, "H": 6.4, "O": 15.8, "N": 13.5}}, "ground_state": {"method": "r²SCAN+rVV10", "program": "our DFT code", "energy_above_hull_meV_per_atom": 72, "magnetic_order": "none"}, "run_times": {"this_property": ["Our DFT code, r²SCAN+rVV10 single point with Bader charges (72 atoms, 84 k-points): 27 s on 16 vCPUs (AMD EPYC)."]}}